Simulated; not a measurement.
{"formula": "Bi2FeTiO6", "space_group": "P1", "property": "band gap", "method": {"name": "HSE06, without phonons or spin–orbit coupling, but for the values that name the coupling", "program": "dft", "known_error": "In our tests on 44 magnetic insulators of 3d metals, HSE06 missed the measured gap, mostly an edge of absorption, by 0.7 eV on average, and was usually too wide."}, "notes": ["Those differ slightly, which adds to the error of any difference between the runs, and can by itself fail a check.", "Whether the gap is direct is judged in the zone of the magnetic cell, which is twice as large as the crystal's primitive cell and folds its bands.", "That is with the moments along c, and is only an estimate, since a magnet's band edges may be other states in the two methods.", "The remaining notes are on the crystal's structure and ground state.", "r²SCAN+U can choose the wrong magnetic order, or give one to a crystal that really has none.", "With a U, an order of the d orbitals can distort a crystal far more than it really does."], "caution": "The crystal's structure or ground state is in some doubt; see the notes after the results.", "structure": {"cell": {"a": 5.575, "b": 5.648, "c": 5.658, "alpha": 92.71, "beta": 118.37, "gamma": 118.22}, "sites": [["Bi", "1a", 0, 0, 0], ["Bi", "1a", 0.0176, 0.5134, 0.508], ["Fe", "1a", 0.4565, 0.2314, 0.674], ["Ti", "1a", 0.4457, 0.7281, 0.164], ["O", "1a", 0.3072, 0.3964, 0.8501], ["O", "1a", 0.3477, 0.4745, 0.3561], ["O", "1a", 0.47, 0.0343, 0.3543], ["O", "1a", 0.4699, 0.9193, 0.8536], ["O", "1a", 0.901, 0.8903, 0.3372], ["O", "1a", 0.9512, 0.5729, 0.8694]], "relaxed_in": "r²SCAN+U (U = 2.5 eV on Fe and 1.4 eV on Ti)", "starting_structure": "a calculated one from the Materials Project"}, "values": {"band_gap_eV": 2.24, "gap_type": "indirect", "least_direct_gap_eV": 2.32, "band_gap_with_spin_orbit_eV": 1.83, "sizes_of_the_largest_moments_within_atomic_spheres_μB": {"Fe": 3.39}}, "ground_state": {"method": "r²SCAN+U", "program": "dft", "energy_above_hull_meV_per_atom": 39, "band_gap_eV": 1.85, "band_gap_with_spin_orbit_eV": 1.44, "magnetic_order": "antiferromagnetic"}, "notes_on_the_results": {"notes": ["The gap with spin–orbit coupling is HSE06's, less the 0.41 eV that the coupling takes from the gap in r²SCAN+U on this structure.", "The remaining notes are on the crystal's structure and ground state.", "The crystal's relaxation began in space group R3 with 10 atoms in the primitive cell, and didn't keep that symmetry."]}, "run_times": {"this_property": ["HSE06 single point with band energies (20 atoms, 36 k-points, bands at 8 k-points, spin-polarised): 80 s on 16 vCPUs (AMD EPYC).", "PBEsol+U single point, 2 runs (20 atoms, 12 k-points, spin-polarised): 9 to 21 s each on 4 vCPUs (Intel Xeon).", "PBEsol+U search for the lowest filling of the orbitals (20 atoms, 12 k-points, spin-polarised, light settings): 51 s on 4 vCPUs (Intel Xeon Platinum 8259CL).", "HSE06 single point with band energies (20 atoms, 36 k-points, bands at 8 k-points, spin-polarised): 13 min on 16 vCPUs (AMD EPYC).", "Together these used 4.0 vCPU-hours."]}}